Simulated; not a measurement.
{"formula": "BeSnSb2", "space_group": "I-42d", "property": "surface energy and band edges", "of": {"face": "(0 0 1)", "terminations": ["half a plane of Sb, with BeSn at 1.52 Å beneath it as cut", "half a plane of Sb, with BeSn at 1.52 Å beneath it as cut"]}, "method": {"name": "r²SCAN+rVV10 on a slab, with HSE06 for the band edges that are marked so", "program": "dft", "known_error": "In our tests on ten faces, ionisation energies were on average 0.4 eV off in HSE06 and 0.8 in r²SCAN, and up to 1.1 and 1.7 too low (MgO), and seven faces' affinities 0.3 and 0.4 eV off on average, and up to 0.9 and 1.2; the surface energy is untested."}, "notes": ["The cut leaves half of one plane on each side, and a face that ends in a whole plane can have very different values.", "The cut breaks 5.5 Be–Sb (2.46 Å) and 5.5 Sn–Sb (2.82 Å) bonds per nm², for the two new faces together.", "The slab's two sides end in the same planes, but their atoms may lie differently, so its energy and stress are their means, and any pair of numbers has one for each.", "The slab is bare and stoichiometric. A learned potential (PET-OMat) chose its cut and starting positions, from which r²SCAN+rVV10 relaxed it, with its middle held. A reconstruction may have been missed.", "The remaining notes are on the crystal's structure and ground state.", "With spin–orbit coupling a gap in r²SCAN+rVV10 is usually too narrow, so it needn't be nearer the real one than the gap without."], "caution": "Some of these results are doubtful; see the notes after them.", "structure": {"cell": {"a": 6.054, "c": 12.141}, "sites": [["Be", "4a", 0, 0, 0], ["Sn", "4b", 0, 0, 0.5], ["Sb", "8d", 0.1978, 0.25, 0.125]], "relaxed_in": "r²SCAN+rVV10", "starting_structure": "a calculated one, made by putting other elements into a structure from the Materials Project or the Crystallography Open Database and relaxing it with the learned potential PET-OMat", "slab": {"atoms": 64, "thickness_A": 24.3, "surface_cell": {"a": 6.05, "b": 12.11, "gamma": 90.0}}}, "values": {"mean_surface_energy_J_per_m2": 0.85, "ionisation_energy_eV": [4.81, 4.45], "electron_affinity_eV": [4.58, 4.22], "ionisation_energy_hse06_eV": [4.94, 4.56], "electron_affinity_hse06_eV": [4.38, 4.0], "mean_tensile_surface_stress_averaged_over_directions_N_per_m": 0.7, "outer_atoms_move_out_from_slab_middle_A": [{"Sb": 0.05}, {"Sb": {"least": -0.95, "greatest": 0.25}}]}, "ground_state": {"method": "r²SCAN+rVV10", "program": "dft", "energy_above_hull_meV_per_atom": 0, "magnetic_order": "none"}, "notes_on_the_results": {"notes": ["Relaxing forms new Be–Sn bonds of 2.58 Å.", "It moves Sb atoms by up to 1.6 Å, so the values are of a face that has rearranged, and may no longer end as it was cut.", "The values leave out spin–orbit coupling, which takes the crystal's gap from 0.23 to 0.00 eV, and can move both band edges. If it inverts the bands, the real face may have states that cross the gap.", "Another cut of this face gives 0.87 J/m².", "Another cut of this face, which the learned potential puts about as low or lower, wasn't calculated to the end or failed a check.", "The remaining notes are on the crystal's structure and ground state.", "In r²SCAN+rVV10, a gap as narrow as this crystal's is often half the real one, or less."]}, "run_times": {"this_property": ["The learned potential PET-OMat, first guess at the structure, which DFT may not use (8 atoms): 11 s on 4 vCPUs (AMD EPYC).", "The learned potential PET-OMat, screening and relaxations of candidate slabs, 4 runs (at most 128 atoms): from 49 s (1 face) to 3.6 min (13 faces) on 16 vCPUs, summing to 6.6 min.", "r²SCAN+rVV10 single point, 32 runs: from 15 s (16 atoms, 90 k-points) to 3.6 min (64 atoms, 40 k-points, cell with vacuum) on 16 vCPUs, summing to 37 min.", "r²SCAN+rVV10 single point, 4 runs: from 9 s (8 atoms, 128 k-points) to 38 s (16 atoms, 105 k-points) on 4 vCPUs (AMD EPYC), summing to 93 s.", "r²SCAN+rVV10 relaxation in a fixed cell, 13 runs (cell with vacuum): from 23 s (24 atoms, 9 k-points, 4 steps) to 3.6 min (64 atoms, 20 k-points, 5 steps) on 16 vCPUs, summing to 23 min.", "r²SCAN+rVV10 single point with band energies, 5 runs (cell with vacuum): from 61 s (40 atoms, 16 k-points, bands at 20 k-points) to 3.0 min (64 atoms, 15 k-points, bands at 14 k-points) on 16 vCPUs (AMD EPYC), summing to 10 min.", "r²SCAN+rVV10 single point with band energies (8 atoms, 75 k-points, bands at 1 k-point): 5 s on 4 vCPUs (AMD EPYC).", "HSE06 single point with band energies, 2 runs (8 atoms, 75 k-points): 20 s (bands at 2 k-points) and 21 s (bands at 3 k-points) on 16 vCPUs (AMD EPYC).", "HSE06 single point, 4 runs (cell with vacuum): from 5.3 min (24 atoms, 9 k-points) to 55 min (48 atoms, 6 k-points) on 16 vCPUs (AMD EPYC), summing to 2.4 h.", "HSE06 single point, 2 runs (48 atoms, 6 k-points, cell with vacuum): 36 to 37 min each on 32 vCPUs (AMD EPYC).", "Together these used 98 vCPU-hours.", "These runs were for 8 cuts of its faces together."]}}